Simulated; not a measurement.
{"formula": "PaSn2Se4", "space_group": "Pbam", "property": "magnetic ordering temperature, exchange couplings and magnons", "method": {"name": "r²SCAN linear response, with a classical Monte Carlo", "program": "The DFT code and UppASD 6.0.2", "known_error": "Our tests had too few crystals with such spins to give its error."}, "notes": ["The spins are turned slightly, with all the electrons free to relax, and the energy is mapped on E = −Σ J e·e over pairs of unit vectors, so a positive J favours parallel spins.", "The response is on a k-mesh of 54 points, with 292 empty bands and a smearing of 0.05 eV.", "The Curie–Weiss temperature is much rougher than an ordering temperature, and can have the wrong sign where couplings compete.", "With the same couplings, quantum spins S would have mean-field and Curie–Weiss temperatures (S + 1)/S times as large as these classical ones.", "The remaining notes are on the crystal's structure and ground state.", "Few compounds of Pa have been made, so a missing competing phase is likelier than usual.", "A partly filled 5f shell has several states in r²SCAN, and a calculation can end in one that is up to 0.1 eV per atom above the lowest, with another gap and another ranking of the magnetic orders.", "r²SCAN puts the filled 5f levels of protactinium too high and the empty ones too low, so the real gap may be much wider than r²SCAN's.", "With spin–orbit coupling a gap in r²SCAN+rVV10 is usually too narrow, so it needn't be nearer the real one than the gap without.", "r²SCAN+rVV10 can choose the wrong magnetic order, or give one to a crystal that really has none."], "caution": "Some of these results are doubtful; see the notes after them.", "values": {"neel_temperature_K": null}, "structure": {"cell": {"a": 7.925, "b": 13.107, "c": 4.157}, "sites": [["Pa", "2a", 0, 0, 0], ["Sn", "4h", 0.1589, 0.339, 0.5], ["Se", "4g", 0.1198, 0.7946, 0], ["Se", "4h", 0.2422, 0.0408, 0.5]], "relaxed_in": "r²SCAN+rVV10", "starting_structure": "a calculated one from the Alexandria database"}, "ground_state": {"method": "r²SCAN+rVV10", "program": "dft", "energy_above_hull_meV_per_atom": 56, "magnetic_order": "antiferromagnetic"}, "notes_on_the_results": {"notes": ["Because of the f moments of Pa, none of the figures below is given as a value.", "In this calculation it is an insulator. Its spins are Pa 1.00 μB, with what they induce around them. Spin–orbit coupling is left out, and the functional describes the f moments of Pa badly, so what follows may be far from the truth.", "The chief couplings in meV, each with the first atom's number of such neighbours and how their spins lie: Pa–Pa −2.35 (2 at 4.16 Å, opposed), +0.12 (4 at 7.66 Å, parallel), −0.21 (2 at 8.31 Å, parallel).", "All of one atom's couplings add up to: Pa +4.87 meV. In such a sum each counts as positive where it favours this order. The model fades them out between 7 and 14 Å, and each sum is of the faded ones, though the chief couplings are given whole. In the model, parallel spins lie 4.8 meV per spin above this order, with the structure held.", "In the model this order is stable against every small turn, so no spiral, canting or other order lies lower.", "In a classical Monte Carlo (UppASD) it orders at 7.3 K, against 19 K in mean field. The Curie–Weiss temperature is −18 K for these classical spins.", "Magnons, by UppASD's linear spin-wave theory without anisotropy: their band is 9.9 meV wide, and long waves travel at 5.0 km/s in the fastest direction and 1.7 in the slowest.", "In our tests this response put near neighbours' couplings up to about 4 meV too far in favour of the order that it started from. With couplings as weak as these, that can decide whether the order is stable, and raise its temperature and its magnons' energies and speeds.", "The remaining notes are on the crystal's structure and ground state.", "The ground state's moments on protactinium are the spins alone, without the orbital moments that spin–orbit coupling brings. The real moments on protactinium, and their order, may be quite different, or they may vanish.", "The ground state's band edges weren't searched for again with spin–orbit coupling, so its gap with that may be too wide."]}, "run_times": {"this_property": ["r²SCAN single point (28 atoms, 18 k-points, spin-polarised, light settings): 41 s on 16 vCPUs (Intel Xeon).", "r²SCAN single point with exchange couplings (28 atoms, 54 k-points, spin-polarised): 8.2 min on 32 vCPUs (AMD EPYC).", "UppASD, classical Heisenberg Monte Carlo temperature scan with the model's ground state and spin waves (4 spins and 92 couplings per cell, supercells of some thousands of spins): 21 s on 16 vCPUs (AMD EPYC).", "Together these used 4.6 vCPU-hours."]}}